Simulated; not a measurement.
{"subject": "Diffusion of one Ru adatom on Co(0001) with Ta in a quarter of its top layer", "series": ["Adatoms on Co(0001) with Ta in a quarter of its top layer, in which the adatom changes", "Ru adatoms on Co(0001), with a solute in a quarter of its top layer, in which the solute changes"], "substrate": "The cell has Co₆₀Ta₄ and one adatom, in 10.06 × 10.06 Å at 60°, and is 22.0 Å high. It was cut from the hcp crystal (a = 2.516 Å in RPBE, and r²SCAN+rVV10's c/a of 1.626), with close-packed rows along x, and its lowest 32 atoms are held. The added element's arrangement is a chosen model, p(2×2), and wasn't compared with others, such as mixed, clustered or misfitted ones. In RPBE the slab's moments of over 0.3 μB are of both signs. The clean slab was relaxed in each semilocal method, also from one random shake, which found nothing lower by over 0.02 eV. No other reconstruction was tried, whatever the real face does.", "method": {"RPBE": "Plane-wave PAW in the DFT code, with a cutoff of 420 eV (the middle of a smooth one), 3 × 3 k-points centred on Γ, Gaussian smearing of 0.15 eV extrapolated to zero, and a dipole correction. Spin is collinear, with a free moment. Each site and saddle is converged to 0.03 eV/Å on DFT's own forces, and each saddle's DFT curvature along its path is negative or nearly zero, unless a doubt says otherwise. Forces had an SCF tolerance of 1e-6 eV an atom, which is looser than the default. Each energy had the default, and the program's search for lower electronic states. In a magnetic slab that search keeps the order of the slab's moments.", "r²SCAN+rVV10": "Converged in the same way at its own lattice constant (-2.1%), with a cutoff of 510 eV. Its points began at RPBE's, and it had no search of its own for other sites or paths.", "search": "The learned potential PET-OMat-S v1.0.0, corrected to this case's 34 RPBE points, proposed the structures. From 10 unlike places it found 3 sites and traced 1 path between sites, and 5 exchanges with one surface atom, of which DFT followed the lowest if it came within about 0.6 eV of the hops. Every energy here is DFT's, but which sites a saddle joins, and the stability of each point in other directions, rest on that corrected potential.", "left_out": "The energies have no zero-point or thermal part, and no spin–orbit coupling. The cell is neutral, and the surface has no defects but those named."}, "known_errors": ["No measurement on a strained, capped, alloyed or partly covered metal was compared. Against 87 measured barriers on flat faces, mostly of metals, r²SCAN+rVV10's median error is 26% (0.08 eV), more often too high than too low, which misses our mark of 20%. Between cases that share an adatom or a substrate and differ by over 0.1 eV, it has the right order in 169 of 186 pairs, with a mean error of 47% of the mean difference. The measurements have errors too, and those of different laboratories sometimes differ severalfold. On the 67 that all three have, the median errors are 25% in r²SCAN+rVV10, 26% in PBEsol and 19% in RPBE.", "Against 26 measured adsorption energies of metal atoms, nearly all on metals, r²SCAN+rVV10's median error is 26% (0.53 eV; always guessing the measured median gives 15%), and it binds too strongly in 21. That misses our mark of 10%.", "A harder search from other starts, begun on another potential, was made for 24 random cases of this sort. It changed none of 31 barriers by over 0.03 eV, and 2 more had a value in only one of the searches. Rearranged structures are only met by chance, and it met one over 0.1 eV below the usual search's lowest in 1 of those cases. In one its lowest site was 1.6 eV (20%) higher.", "In 15 random cases on flat metals, two more layers with a finer k-mesh and more vacuum changed barriers by a mean of 0.01 eV (2% of their mean size) and at most 0.03 eV, and adsorption energies by a mean of 0.04 eV (1% or less of their mean size) and at most 0.14 eV. In 1 case the larger cell gave no barrier. In one more the two cells' lowest sites were unlike structures, 2.8 eV apart.", "In 11 random cases on flat metals, a wider cell changed barriers by a mean of 0.01 eV (3% of their mean size) and at most 0.07 eV, and adsorption energies by a mean of 0.04 eV (1% of their mean size) and at most 0.11 eV. In one more the two cells' lowest sites were unlike structures, 1.1 eV apart."], "meanings": "An adsorption energy is from the clean slab and the free atom, and is negative where the atom binds. A barrier for hopping is the highest saddle on the lowest route that was found from the adatom's lowest site to a copy of it, less that site's energy. A structure counts as rearranged, and not as a site, if an atom of the slab has left its place, or if the adatom lies over 2 Å below where it would touch the slab from above (by covalent radii). In an exchange the adatom takes a surface atom's place, and that atom becomes the adatom. Its barrier also counts from the lowest site.", "energies_eV": {"barrier for hopping, in the easiest direction": {"RPBE": 0.485, "r²SCAN+rVV10": 0.547}, "barrier for exchange with a surface atom": {"RPBE": 0.995, "r²SCAN+rVV10": 1.011}, "adsorption energy": {"RPBE": -4.904, "r²SCAN+rVV10": -5.584}}, "rates_per_second": {"about": "At 25, 100, 250 and 400 °C, for crossing one copy of that saddle from the site that its barrier counts from, by transition-state theory with no tunnelling or recrossing. Every method takes RPBE's prefactors, which treat the adatom alone, on a held slab, as a quantum harmonic oscillator. The prefactors haven't been checked against measurements, and an error of 0.1 eV in a barrier changes a rate 49-fold at 25 °C and 5.6-fold at 400 °C.", "hopping, in the easiest direction": {"prefactor": "2.0e12, 2.0e12, 2.0e12, 2.0e12 (from vibrations of 2.7, 2.7 and 5.9 THz at the site, and 3.5 and 6.1 THz across the saddle)", "RPBE": "1.3e4, 5.6e5, 4.3e7, 4.7e8", "r²SCAN+rVV10": "1.1e3, 8.2e4, 1.1e7, 1.6e8"}, "exchange with a surface atom": {"prefactor": "2.0e12, 2.0e12, 2.0e12, 2.0e12 (assumed to be that for hopping in the easiest direction, so these rates may be tenfold off or more)", "RPBE": "3.0e-5, 7.3e-2, 5.2e2, 7.1e4", "r²SCAN+rVV10": "1.6e-5, 4.4e-2, 3.7e2, 5.4e4"}}, "routes_in_RPBE": {"barrier for hopping, in the easiest direction": "Routes of this height span the whole plane. On the corrected potential one of them has 2 moves, of 2.6 and 2.6 Å, and advances by (2.5, 4.3) Å.", "barrier for exchange with a surface atom": "On the corrected potential the Co atom that is pushed out ends 3.2 Å from where the adatom was."}, "sites_and_saddles_in_RPBE": {"lowest site": {"place": "an hcp hollow (above an atom of the second layer)", "nearest_neighbours_A": "3 Co at 2.36", "height_over_the_clean_slab's_outermost_atom_A": 1.64, "most_displaced_atom_of_the_slab": "Co, by 0.07 Å", "adatom's_Bader_charge_e": -0.24, "adatom's_Hirshfeld_moment_muB_along_the_top_layer's": 1.81, "change_in_the_work_function_eV": -0.43, "atoms_around_the_adatom_A": "Ru 0.00 0.00 0.00; Co 0.00 1.52 -1.81; Co -1.32 -0.76 -1.81; Co 1.32 -0.76 -1.81; Ta 2.51 1.45 -1.61; Ta -2.51 1.45 -1.61; Ta 0.00 -2.90 -1.61; Co 0.00 0.00 -3.80"}, "saddle of the hop": {"energy_over_the_lowest_site_eV": 0.485, "place": "0.4 Å from a bridge", "nearest_neighbours_A": "1 Co at 2.27, 1 Ta at 2.38", "height_over_the_clean_slab's_outermost_atom_A": 1.71, "most_displaced_atom_of_the_slab": "Co, by 0.19 Å", "adatom's_Bader_charge_e": -0.33, "adatom's_Hirshfeld_moment_muB_along_the_top_layer's": 1.11, "change_in_the_work_function_eV": -0.38, "adatom's_rough_share_of_the_motion_along_the_path": 0.95, "atoms_around_the_adatom_A": "Ru 0.00 0.00 0.00; Co 0.94 0.04 -2.06; Ta -1.75 0.04 -1.61; Co -0.40 -2.10 -1.77; Co -0.40 2.18 -1.78; Co 2.11 -2.15 -1.89; Co 2.12 2.23 -1.88; Ta 3.38 0.04 -1.71; Co -0.43 0.78 -3.92; Co -2.95 -2.15 -1.91; Co -2.95 2.23 -1.91"}, "saddle of the exchange": {"energy_over_the_lowest_site_eV": 0.995, "nearest_neighbours_A": "1 Co at 2.29, 2 Co at 2.35, 2 Ta at 3.12", "height_over_the_clean_slab's_outermost_atom_A": 1.57, "most_displaced_atom_of_the_slab": "Co, by 1.31 Å, with its neighbours 1 Ru at 2.29, 2 Co at 2.30, 2 Ta at 2.60 Å", "adatom's_Bader_charge_e": -0.29, "adatom's_Hirshfeld_moment_muB_along_the_top_layer's": 1.36, "change_in_the_work_function_eV": -0.31, "adatom's_rough_share_of_the_motion_along_the_path": 0.03, "atoms_around_the_adatom_A": "Ru 0.00 0.00 0.00; Co -1.88 -1.09 -0.71; Co 0.09 1.55 -1.76; Co 1.39 -0.70 -1.76; Ta -2.35 1.32 -1.57; Ta -0.03 -2.70 -1.57; Ta 2.61 1.51 -1.59; Co 0.00 0.00 -3.70"}, "end of the exchange": {"nearest_neighbours_A": "1 Co at 2.47, 2 Co at 2.53, 2 Ta at 2.54, 1 Co at 2.59", "height_over_the_clean_slab's_outermost_atom_A": -0.0, "most_displaced_atom_of_the_slab": "Co, by 2.57 Å, with its neighbours 2 Co at 2.29, 1 Ru at 2.47, 1 Ta at 3.02 Å", "place": "in the place of the atom that it pushed out", "adatom's_Bader_charge_e": -0.6, "adatom's_Hirshfeld_moment_muB_along_the_top_layer's": 0.52, "change_in_the_work_function_eV": -0.38, "atoms_around_the_adatom_A": "Ru 0.00 0.00 0.00; Co -1.59 -0.92 1.65; Co 1.23 2.20 -0.19; Co 2.52 -0.03 -0.19; Ta -1.31 2.17 0.05; Ta 1.23 -2.22 0.05; Co 1.22 0.71 -2.17; Co -1.31 0.70 -2.19; Co -0.05 -1.48 -2.19; Co -2.64 0.01 -0.16; Co -1.31 -2.29 -0.16; Co -0.05 2.88 -2.19; Co 2.47 -1.48 -2.19; Co -2.56 -1.48 -2.18"}, "other site 1": {"energy_over_the_lowest_site_eV": 0.214, "place": "a bridge", "nearest_neighbours_A": "2 Co at 2.32, 1 Ta at 2.62", "height_over_the_clean_slab's_outermost_atom_A": 1.65, "most_displaced_atom_of_the_slab": "Ta, by 0.15 Å", "adatom's_Bader_charge_e": -0.31, "adatom's_Hirshfeld_moment_muB_along_the_top_layer's": 1.44, "change_in_the_work_function_eV": -0.4, "atoms_around_the_adatom_A": "Ru 0.00 0.00 0.00; Co 0.69 -1.17 -1.88; Co -0.66 1.18 -1.88; Ta -1.86 -1.07 -1.50; Co 1.88 1.08 -1.71; Ta 3.17 -1.09 -1.64; Ta 0.64 3.29 -1.64; Co -0.63 -3.27 -1.85; Co -3.15 1.09 -1.85; Co -0.64 -0.37 -3.83"}}, "clean_surface": {"work_function_eV": {"RPBE": 4.64, "r²SCAN+rVV10": 4.91}, "top_layer's_d_band_centre_from_the_Fermi_level_eV": {"RPBE": {"Co": -1.3, "Ta": 0.14}}, "largest_Hirshfeld_moment_of_an_atom_muB": {"RPBE": 1.79, "r²SCAN+rVV10": 1.85}}, "free_atom": {"moment_muB": {"RPBE": 4.0, "r²SCAN+rVV10": 4.0}}, "run_times": ["r²SCAN+rVV10 relaxation of a bulk metal in the DFT code (2 atoms): 14 s on 8 vCPUs (AMD EPYC).", "r²SCAN+rVV10 relaxation of a clean slab (64 atoms): 362 s on 16 vCPUs (AMD EPYC).", "RPBE relaxation of a bulk metal in the DFT code (2 atoms): 13 s on 8 vCPUs (AMD EPYC).", "RPBE relaxation of a clean slab, 2 runs (64 atoms): 44 to 404 s each on 16 vCPUs (AMD EPYC, Intel Xeon).", "search for sites and paths on the learned potential PET-OMat-S v1.0.0 (65 atoms): 192 s on 8 vCPUs (Intel Xeon).", "RPBE single points that steer the search in the DFT code, 8 runs (65 atoms): 80 to 380 s each on 16 vCPUs (AMD EPYC, Intel Xeon, Intel Xeon Platinum 8488C).", "search for sites and paths on the learned potential PET-OMat-S v1.0.0, corrected to the DFT points so far, 4 runs (65 atoms): 202 to 379 s each on 8 vCPUs (AMD EPYC).", "RPBE points that settle a minimum, and its search for lower states, in the DFT code, 3 runs (65 atoms): 204 to 624 s each on 16 vCPUs (AMD EPYC, Intel Xeon).", "RPBE points that settle a saddle, and its search for lower states, in the DFT code, 5 runs (65 atoms): 276 to 508 s each on 16 vCPUs (AMD EPYC).", "RPBE single point of a clean slab, with the search for lower states, in the DFT code (64 atoms): 175 s on 16 vCPUs (AMD EPYC).", "RPBE states of a free atom in the DFT code (1 atoms): 16 s on 8 vCPUs (AMD EPYC).", "RPBE single points for the adatom's vibrations in the DFT code, 2 runs (65 atoms): 236 to 362 s each on 16 vCPUs (AMD EPYC).", "r²SCAN+rVV10 single point of a clean slab, with the search for lower states, in the DFT code (64 atoms): 696 s on 16 vCPUs (Intel Xeon).", "r²SCAN+rVV10 states of a free atom in the DFT code (1 atoms): 43 s on 8 vCPUs (AMD EPYC).", "r²SCAN+rVV10 points that settle a minimum, and its search for lower states, in the DFT code, 2 runs (65 atoms): 573 to 978 s each on 16 vCPUs (Intel Xeon).", "r²SCAN+rVV10 points that settle a saddle, and its search for lower states, in the DFT code, 2 runs (65 atoms): 782 to 837 s each on 16 vCPUs (AMD EPYC, Intel Xeon 6975P-C)."]}